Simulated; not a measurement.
{"formula": "SrAu2In3", "space_group": "C2/m", "property": "Bader charges", "method": {"name": "r²SCAN, with Bader's analysis of the density", "program": "our DFT code", "known_error": "In our tests on over 100 crystals, our DFT code's and VASP's mean charges of an element differed by 0.01 e in the median, and by about 0.3 e at most, in perchlorates, where our DFT code's match a calculation with all the electrons."}, "notes": ["Sites are numbered by element in the order of the structure's list, and are given only where an element's atoms differ by 0.05 e or more.", "A Bader charge is not an oxidation state: in a salt it's usually smaller, and in an alloy it also counts how the atoms share the space.", "Our own script averages the atoms' charges, and gives any maximum of the density on a bond between two like atoms of a non-metal or metalloid to those atoms.", "Electrons between the atoms, as in an electride, count as an atom's unless the density has a maximum there.", "The values leave out spin–orbit coupling."], "structure": {"cell": {"a": 16.835, "b": 4.502, "c": 8.966, "beta": 117.6}, "sites": [["Sr", "4i", 0.1345, 0, 0.1045], ["Au", "4i", 0.1871, 0, 0.6591], ["Au", "4i", 0.4929, 0, 0.8397], ["In", "4i", 0.0111, 0, 0.3499], ["In", "4i", 0.3258, 0, 0.5479], ["In", "4i", 0.3519, 0, 0.1982]], "relaxed_in": "r²SCAN", "starting_structure": "a calculated one from the Alexandria database"}, "values": {"mean_charges_e": {"Sr": 1.42, "Au": -1.13, "In": 0.28}, "charges_of_unlike_sites_e": {"Au1": -1.1, "Au2": -1.16, "In1": 0.31, "In2": 0.35, "In3": 0.18}, "mean_basin_volumes_Å3": {"Sr": 19.9, "Au": 28.6, "In": 24.5}}, "ground_state": {"method": "r²SCAN", "program": "our DFT code", "energy_above_hull_meV_per_atom": 48, "magnetic_order": "none"}, "notes_on_the_results": {"notes": ["The remaining notes are on the crystal's structure and ground state.", "Another structure of this formula, one from Alexandria in space group C2/m too but with its atoms arranged differently, lies 26 meV per atom below the crystal."]}, "run_times": {"this_property": ["Our DFT code, r²SCAN single point with Bader charges (12 atoms, 324 k-points): 26 s on 16 vCPUs (Intel Xeon)."]}}